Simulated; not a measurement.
{"formula": "Ce2NpN4", "space_group": "Pbam", "property": "orbital make-up of the electronic states", "method": {"name": "r²SCAN, with Löwdin's projections of the states", "program": "our DFT code", "known_error": "In our tests on 61 crystals, our DFT code and VASP agreed within 0.05 eV on a centre and 1 point on a share nine times in ten, but another choice of orbitals often changes a share by 10 to 60% of itself, and typically moves a centre by 0.1 eV, or by 0.3 for an early metal's d and 0.7 for a metal's p."}, "notes": ["Our DFT code projects the states on free atoms' orbitals, made orthogonal by Löwdin's method, and our own script averages over energy, so counts and shares are approximate.", "A shell's centre is the mean energy of the middle 80% of its filled states, over all its element's atoms, and its marks are the means around their 10% and 90% points. Its count includes its share of the bonds, so a formally empty shell has one too.", "What a shell has below the lowest energy that is counted, as in the 2s bands of N, O and F, is left out, so its count can be short.", "Energies are from the Fermi level, and states are counted down to −12 eV. A shell may have gaps between its marks, so its centre is a mean and needn't be a level. Weight in a distant band can pull a mark far out, and the centre too.", "In reality the 5f states of Np are much changed by spin–orbit coupling and by correlation, which are left out, so their figures are only a rough guide.", "Densities of states are of both spins, and are converged to about 5%, except beside narrow peaks and in dips. Those at the Fermi level are averaged over about 0.1 eV, so beside a steep edge they take in its tail.", "The rest of the states lies in shells that aren't named, such as most elements' outer s, or in no orbital, as between the atoms. Most metals' empty p shells aren't projected on, so their neighbours' counts and shares take in part of that weight.", "The d shells of Ce and Np are wide enough to take in part of the neighbours' states, so their weight in the filled states and at the Fermi level can be too high.", "These states are calculated without spin–orbit coupling, which would split Ce 4f.", "The remaining notes are on the crystal's structure and ground state.", "r²SCAN leaves the 4f electron of trivalent Ce at the Fermi level, which can make an insulator a metal. A partly filled 4f shell has several states in r²SCAN, and a calculation can end in one that is up to 0.1 eV per atom above the lowest.", "A partly filled 5f shell has several states in r²SCAN, and a calculation can end in one that is up to 0.1 eV per atom above the lowest, with another gap and another ranking of the magnetic orders. In our tests, r²SCAN's volumes for metals with moments on uranium, plutonium or americium ran from 6% too small to 15% too large.", "The ground state's moments on neptunium are the spins alone, without the orbital moments that spin–orbit coupling brings. The real moments on neptunium, and their order, may be quite different, and in many such metals they vanish.", "DFT can miss strong correlation in the 5f bands of neptunium, so the real states at the Fermi level may be quite different.", "r²SCAN can give a metal moments that are too large, or that the real one lacks, and can choose the wrong order."], "values": {"filled_shells": {"Ce 5d": {"electrons_per_atom": 1.5, "centre_eV": -3.43, "lower_mark_eV": -4.6, "upper_mark_eV": -2.0}, "Ce 4f": {"electrons_per_atom": 1.0, "centre_eV": -0.98, "lower_mark_eV": -3.3, "upper_mark_eV": -0.1}, "Np 6d": {"electrons_per_atom": 1.8, "centre_eV": -3.84, "lower_mark_eV": -4.7, "upper_mark_eV": -2.6}, "Np 5f": {"electrons_per_atom": 3.7, "centre_eV": -1.91, "lower_mark_eV": -3.5, "upper_mark_eV": -0.6}, "N 2p": {"electrons_per_atom": 3.7, "centre_eV": -3.18, "lower_mark_eV": -4.5, "upper_mark_eV": -2.0}}, "states_at_the_fermi_level_per_eV_per_atom": 0.47, "mean_states_per_eV_per_atom_in_ranges_from_the_fermi_level": {"−1.5 to 0 eV": 0.3, "−0.3 to 0 eV": 0.65, "0 to 0.3 eV": 0.4, "0 to 1.5 eV": 2.39}, "shares_at_the_fermi_level_percent": {"Ce 4f": 83, "Np 5f": 8, "Ce 5d": 5, "N 2p": 2, "Np 6d": 1, "the rest": 1}, "states_at_the_fermi_level_per_eV_per_atom_of_its_element": {"Ce 5d": 0.084, "Ce 4f": 1.38, "Np 6d": 0.026, "Np 5f": 0.27, "N 2p": 0.014}}, "structure": {"cell": {"a": 5.93, "b": 10.122, "c": 3.569}, "sites": [["Ce", "4g", 0.0595, 0.3258, 0], ["Np", "2b", 0, 0, 0.5], ["N", "4g", 0.2386, 0.0408, 0], ["N", "4h", 0.1445, 0.8128, 0.5]], "relaxed_in": "r²SCAN", "starting_structure": "a calculated one from the Alexandria database"}, "ground_state": {"method": "r²SCAN", "program": "our DFT code", "energy_above_hull_meV_per_atom": 0, "magnetic_order": "ferromagnetic"}, "notes_on_the_results": {"notes": ["Within 1.5 eV of the Fermi level the density of states, per eV and atom and averaged over about 0.1 eV, is highest (4.17) at +1.20 eV. Unaveraged, it is under 0.002, as in a gap or a very light band, from about −0.92 to −0.67 eV."]}, "run_times": {"this_property": ["Our DFT code, r²SCAN single point with density of states (14 atoms, 240 k-points, 1,386-point k-mesh for the density of states, spin-polarised): 1.9 min on 16 vCPUs (Intel Xeon)."]}}